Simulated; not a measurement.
{"formula": "V6O13", "space_group": "C2/m", "property": "electric field gradients and quadrupole couplings", "method": {"name": "r²SCAN+U (U = 1 eV on V)", "program": "dft", "known_error": "In our tests on 74 crystals, none a known magnet or with a U, 83 quadrupole couplings lay typically 10% from the measured ones, but small ones can be far off, and in four salts with nearly degenerate d orbitals Fe's Mössbauer splittings were mostly 1.6 to 3 times too large."}, "notes": ["The gradients are for atoms at rest. Vzz is the tensor's principal value of largest size. A coupling is the size of eQVzz/h, for the isotope's tabulated quadrupole moment Q (Stone, IAEA, INDC(NDS)-0833, 2021). A site's number counts its element's sites in the structure's order.", "The gradients are those of the magnetic state, whose order, uneven filling of the orbitals or slight distortion can give a site a gradient or an asymmetry that the structure's symmetry forbids. Where it makes a site's atoms differ, the largest is given. An NQR line leaves out the hyperfine field of that order, which would split it.", "The remaining notes are on the crystal's structure and ground state.", "r²SCAN+U can choose the wrong magnetic order, or give one to a crystal that really has none.", "A U can give moments to a compound with one d electron that really has none, as it does the metal SrVO₃, and VO₂, whose ions really pair."], "caution": "Some of these results are doubtful; see the notes after them.", "structure": {"cell": {"a": 11.914, "b": 3.663, "c": 10.146, "beta": 100.83}, "sites": [["V", "4i", 0.0868, 0, 0.6385], ["V", "4i", 0.1474, 0, 0.0019], ["V", "4i", 0.2125, 0, 0.364], ["O", "2a", 0, 0, 0], ["O", "4i", 0.0607, 0, 0.4069], ["O", "4i", 0.1135, 0, 0.8033], ["O", "4i", 0.1772, 0, 0.1988], ["O", "4i", 0.2483, 0, 0.591], ["O", "4i", 0.3196, 0, 0.9991], ["O", "4i", 0.3806, 0, 0.3852]], "relaxed_in": "r²SCAN+U (U = 1 eV on V)", "starting_structure": "a calculated one from the Alexandria database"}, "values": {"sites": {"V1": {"Vzz_1e21_V_per_m2": -2.7, "asymmetry": 0.92, "Vzz_axis": "at 62° to its shortest bond (to O)", "isotope": "51V", "quadrupole_coupling_size_MHz": 3.39, "highest_NQR_line_MHz": 0.662}, "V2": {"Vzz_1e21_V_per_m2": 0.81, "asymmetry": 0.89, "Vzz_axis": "towards a neighbouring O", "isotope": "51V", "quadrupole_coupling_size_MHz": 1.02, "highest_NQR_line_MHz": 0.201}, "V3": {"Vzz_1e21_V_per_m2": 5.77, "asymmetry": 0.28, "Vzz_axis": "towards a neighbouring O", "isotope": "51V", "quadrupole_coupling_size_MHz": 7.26, "highest_NQR_line_MHz": 1.54}, "O1": {"Vzz_1e21_V_per_m2": -0.85, "asymmetry": 0.44, "isotope": "17O", "quadrupole_coupling_size_MHz": 0.523, "highest_NQR_line_MHz": 0.152}, "O2": {"Vzz_1e21_V_per_m2": -3.35, "asymmetry": 0.27, "isotope": "17O", "quadrupole_coupling_size_MHz": 2.08, "highest_NQR_line_MHz": 0.614}, "O3": {"Vzz_1e21_V_per_m2": 2.27, "asymmetry": 0.25, "isotope": "17O", "quadrupole_coupling_size_MHz": 1.41, "highest_NQR_line_MHz": 0.417}, "O4": {"Vzz_1e21_V_per_m2": 1.76, "asymmetry": 0.2, "isotope": "17O", "quadrupole_coupling_size_MHz": 1.09, "highest_NQR_line_MHz": 0.325}, "O5": {"Vzz_1e21_V_per_m2": 2.71, "asymmetry": 0.64, "isotope": "17O", "quadrupole_coupling_size_MHz": 1.68, "highest_NQR_line_MHz": 0.471}, "O6": {"Vzz_1e21_V_per_m2": 3.03, "asymmetry": 0.29, "isotope": "17O", "quadrupole_coupling_size_MHz": 1.88, "highest_NQR_line_MHz": 0.553}, "O7": {"Vzz_1e21_V_per_m2": -5.32, "asymmetry": 0.99, "isotope": "17O", "quadrupole_coupling_size_MHz": 3.29, "highest_NQR_line_MHz": 0.873}}}, "ground_state": {"method": "r²SCAN+U", "program": "dft", "energy_above_hull_meV_per_atom": 0, "magnetic_order": "ferromagnetic", "kind_of_order_is_decided_in_this_method": false}, "notes_on_the_results": {"notes": ["At V2, a coarser mesh of k-points changes the gradient by 12%.", "By Löwdin's projections, V1's d orbitals hold 3.19 electrons, and dxy + dx²−y² − (dxz + dyz)/2 − dz² is −0.07, with z along the axis of Vzz; V2's d orbitals hold 3.16 electrons, and dxy + dx²−y² − (dxz + dyz)/2 − dz² is +0.15, with z along the axis of Vzz; V3's d orbitals hold 3.21 electrons, and dxy + dx²−y² − (dxz + dyz)/2 − dz² is +0.37, with z along the axis of Vzz. These counts move charge from anions to cations, so they compare only between sites with like neighbours, and to about 0.03 electron. A positive imbalance makes Vzz more positive, but uneven p orbitals, which aren't counted, often outweigh it.", "At O1, O2, O3, O4, O5, O6 and O7, a coarser mesh of k-points may change the gradient by up to a quarter, or by 0.04 × 10²¹ V/m² where it is small.", "Where the asymmetry is near 1, Vzz's sign and axis say little.", "The remaining notes are on the crystal's structure and ground state.", "The crystal's relaxation began in space group P2_1/c with 38 atoms in the primitive cell, and ended within 0.03 Å of the higher symmetry of space group C2/m.", "The magnetic order is undecided, since the lowest states are too close to rank with confidence.", "The electrons with a U may settle in several states, and this is the lowest that a search found in this cell.", "The crystal comes out as a metal with its U, which suits insulators: a U favours moments, and an order of charges or orbitals that would open a gap can be missed."]}, "run_times": {"this_property": ["r²SCAN+U single point with electric field gradients, 2 runs (38 atoms, spin-polarised): 66 s (120 k-points) and 2.2 min (240 k-points) on 16 vCPUs (AMD EPYC).", "r²SCAN+U single point (38 atoms, 216 k-points, spin-polarised): 2.4 min on 16 vCPUs (AMD EPYC).", "Together these used 91 vCPU-minutes."]}}